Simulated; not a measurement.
{"formula": "SrInAlTe4", "space_group": "P4/nbm", "property": "refractive index and optical absorption", "method": {"name": "r²SCAN+rVV10 by independent particles, moved to HSE06's gap, without excitons, local fields, phonons or spin–orbit coupling", "program": "dft", "known_error": "In our tests on 54 crystals with direct gaps over 1.2 eV, it missed the refractive index measured below the gap by 3% on average, while Abbe numbers were about a quarter too high, and absorption near the edge was often only half the measured."}, "notes": ["If p, d or f levels of Te form a band edge, spin–orbit coupling mixes them, which can shrink the spread between polarisations.", "The onsets share the error of HSE06's gap. In our tests on 150 semiconductors to which it gave 1 to 4 eV, HSE06 missed the measured gap by 0.3 eV on average, and was up to about 1 eV too narrow in ionic ones.", "The remaining notes are on the crystal's structure and ground state.", "Without spin–orbit coupling, a narrow gap in r²SCAN+rVV10 of a compound of Sb, Te, Hg or Tl can be too wide as well as too narrow.", "With spin–orbit coupling a gap in r²SCAN+rVV10 is usually too narrow, so it needn't be nearer the real one than the gap without."], "caution": "Some of these results are doubtful; see the notes after them.", "structure": {"origin_choice": 2, "cell": {"a": 8.339, "c": 7.005}, "sites": [["Sr", "2a", 0.25, 0.25, 0], ["In", "2d", 0.75, 0.25, 0.5], ["Al", "2c", 0.75, 0.25, 0], ["Te", "8m", 0.073, 0.927, 0.2329]], "relaxed_in": "r²SCAN+rVV10", "starting_structure": "a calculated one, made by putting other elements into a structure from the Materials Project or the Crystallography Open Database and relaxing it with the learned potential PET-OMat"}, "values": {"refractive_index_at_long_wavelengths": 2.75, "electronic_permittivity": 7.57, "refractive_index_at_589_nm": 3.26, "refractive_index_at_589_nm_by_polarisation": {"across c": 3.12, "along c": 3.52}, "birefringence_at_long_wavelengths": 0.313, "birefringence_at_589_nm": 0.402, "abbe_number": null, "onset_of_direct_absorption_at_1_per_μm_eV": 1.81, "onset_above_band_gap_eV": 0.35, "onset_of_direct_absorption_at_10_per_μm_eV": 2.49, "direct_absorption_at_589_nm_per_μm": 2.5, "efficiency_of_an_ideal_solar_cell_0.5_μm_thick_by_direct_absorption_percent": 20.1}, "ground_state": {"method": "r²SCAN+rVV10", "program": "dft", "energy_above_hull_meV_per_atom": 0, "magnetic_order": "none"}, "notes_on_the_results": {"notes": ["Every transition is moved up by 0.32 eV, which makes the least direct gap 1.74 eV, as in HSE06. The band gap in HSE06 is 1.46 eV, and without phonons nothing is absorbed between the two.", "The transition across r²SCAN+rVV10's least direct gap, at Γ, is allowed: its Kane energy 2|p|²/m is 2.90 eV, as a mean over polarisations (1.7 across c and 5.3 along c). That is summed over the 3 transitions within about 0.03 eV of the lowest.", "Some polarisation reaches 1 per μm at 1.77 eV, and at 1.85 eV all of them do, a spread of 0.09 eV. By axis, it is first reached at 1.85 eV across c and 1.77 eV along c.", "Up to 9 eV, the mean ε₂, smoothed, has peaks of 6.6 at 2.9 eV and 14 at 5.0 eV.", "Light of 589 nm lies above the direct gap, so the index there is the real part of a complex one, which we haven't tested and which can change fast with the wavelength. The mean index rises by 0.4756 from 656 to 486 nm, for an Abbe number of 4.8, which doesn't count, since the crystal absorbs at or near those wavelengths.", "Sunlight (AM1.5G) offers 30.4 mA/cm² above the band gap of 1.46 eV, of which a film 500 nm thick on a mirror, with no reflection at its front, absorbs 19.0 by direct transitions. With only the radiative loss of a perfect absorber with that gap, a film's efficiency would be 20.1%.", "Spin–orbit coupling, which is left out, narrows the least direct gap by 0.27 eV, and may move the onsets by as much. The absorption at 589 nm could then be much stronger."]}, "run_times": {"this_property": ["HSE06 single point with band energies (14 atoms, 36 k-points, bands at 6 k-points): 50 s on 16 vCPUs (AMD EPYC).", "r²SCAN+rVV10 single point with independent-particle optics, 2 runs (14 atoms, 36 k-points): 39 s (1 k-point for the optics, 34 empty bands) and 9.9 min (94 empty bands) on 4 vCPUs (AMD EPYC).", "Together these used 55 vCPU-minutes."]}}